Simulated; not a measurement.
{"formula": "Ga2O3", "space_group": "R-3c", "property": "point defect", "of": {"defect": "Mg on Ga's site"}, "method": {"name": "HSE06 supercell at one k-point, with the atoms relaxed from where r²SCAN left them after a search in PBEsol, and corrected for its size, with r²SCAN's changes of energy in a larger supercell of 190 atoms", "program": "VASP 6.6.1, with our DFT code for the band gap and the permittivities, and pydefect 0.10.1 for the correction", "known_error": "Only two deep acceptors' levels were checked, which were 0.06 and 0.13 eV deeper than measured; it binds localised holes less deeply than our study in r²SCAN, by up to 2 eV in the widest gaps; those tests had no larger supercell and no relaxation in the hybrid."}, "notes": ["Charges from +1 to −1 were calculated, in a supercell of 80 atoms whose images lie 10.0 Å apart. There, at one mean-value k-point, away from Γ, VASP relaxed 14 defect structures with PBEsol, and then, with r²SCAN, the best at each charge that the defect held. A relaxation stops, often at its first step in the second functional, once it is predicted to gain under 4 meV more in the first or 8 meV in the second, and that gain is counted. One that runs out of steps may have up to 50 meV left. The size correction (after Kumagai and Oba) uses a static permittivity of 12.3 to 18.0 by axis.", "This Mg has no valence electron left to give once the defect's charge is −1, so at +1 the further holes are on the host's atoms, some of which may have formed a new bond. Only the nearest neighbours are listed, so longer bonds may be left out.", "The remaining notes are on the crystal's structure and ground state.", "The measured crystal that matches it was made under high pressure, and may be only metastable at normal pressure.", "A real form can lie above another if it is made at high pressure or temperature. DFT can also misrank two forms, as r²SCAN puts rutile above anatase, and hcp Co above bcc.", "The gap in r²SCAN is typically 20 to 30% too narrow, by our tests."], "caution": "Some of these results are doubtful; see the notes after them.", "values": {"host_band_gap_eV": 4.62, "stable_charges": null, "transition_levels": [{"charges": "+1/-1", "above_valence_band_eV": null, "below_conduction_band_eV": null}]}, "structure": {"cell": {"a": 4.985, "c": 13.441}, "sites": [["Ga", "12c", 0, 0, 0.1446], ["O", "18e", 0.3036, 0, 0.25]], "relaxed_in": "r²SCAN", "starting_structure": "a measured one from the Crystallography Open Database"}, "ground_state": {"method": "r²SCAN", "program": "our DFT code", "energy_above_hull_meV_per_atom": 18, "magnetic_order": "none"}, "notes_on_the_results": {"notes": ["VASP then relaxed the perfect cell and four of the defect's structures in HSE06, on the same lattice. The perfect cell's atoms hardly moved. The valence-band top is the perfect cell's highest level, moved by r²SCAN's step from its k-point to the true top, and the gap of 4.6 eV is HSE06's by our DFT code.", "With r²SCAN, VASP also relaxed the states that are stable or nearly so in a larger supercell, of 190 atoms whose images lie 13.3 Å apart, and corrected them likewise. That changed their energies by +0.07 eV at +1, −0.01 eV at 0 and −0.01 eV at −1. HSE06 wasn't run in that cell, and its energies at those charges are given the same changes.", "As the Fermi level rises through the gap, the defect's charge seems to go from +1 to −1. (+1/−1) isn't settled: at a charge of 0, the study in r²SCAN, with self-interaction taken out, traps its hole, and the hybrid binds it less than that study does, and by under 0.6 eV if at all, starting from a structure from that study. Whatever that state's energy, the charges +1 and −1 cross 0.84 eV above the valence-band top and 3.78 eV below the conduction-band bottom, so the acceptor level is at least that deep. The charge of +1 may not be stable at all, since the state at a charge of 0 may lie lower.", "Counting from the valence-band top, the study from r²SCAN's energies, in the same gap, has (+1/0) unsettled at 0.46 eV; (0/−1) at 1.02 eV. That study's energy at a charge of 0 isn't plain r²SCAN's, whose self-interaction tends to spread a carrier. The trapped hole's energy is taken from its orbital, as calculated in the same structure without that carrier.", "At a charge of −1, it has 6 O at 1.99 to 2.12 Å, where Ga had 6 O at 1.92 to 2.08 Å. At a charge of +1, it has 6 O at 1.91 to 2.22 Å, where Ga had 6 O at 1.92 to 2.08 Å, and one O atom has moved 0.9 Å off its site.", "The defect's own relaxation in HSE06 gained 0.03 eV at +1 and 0.01 eV at −1. With self-interaction taken out, the study in r²SCAN traps a hole 1.02 eV from the valence-band top, at a charge of 0. Methods can differ by half an eV or more on such a carrier, even on one structure.", "These further numbers aren't settled. A state at a charge of 0 isn't counted, since a carrier is bound less than in r²SCAN with its self-interaction taken out. If it is counted, then by HSE06's own states, at +1, 0 and −1, the metastable (0/−1) lies 0.57 eV above the valence-band top.", "HSE06 often makes so wide a gap too narrow, by a few tenths of an eV or, in the widest, by over 2 eV, so levels may lie further from one edge or both than is given, and one just inside the true gap may be missed.", "The remaining notes are on the crystal's structure and ground state.", "The crystal lies 18 meV per atom above another structure of this formula, a measured one (COD 2004987) in space group C2/m."]}, "run_times": {"this_property": ["Our DFT code, r²SCAN single point (10 atoms, 98 k-points): 4 s on 4 vCPUs (AMD EPYC).", "Our DFT code, HSE06 single point with band energies (10 atoms, 4×4×4 k-mesh, bands at 1 k-point): 14 s on 16 vCPUs (AMD EPYC).", "Our DFT code, r²SCAN single point with band energies (10 atoms, 6×6×6 k-mesh, bands at 4 k-points): 6 s on 4 vCPUs (AMD EPYC).", "Our DFT code, r²SCAN DFPT Γ-point phonons, permittivity and Born charges with their ground state (10 atoms, 98 k-points, 98-point k-mesh for the density and further k-points of its own for the field's response): 11 s on 16 vCPUs (AMD EPYC).", "pydefect, finite-size charge corrections, 22 runs: 2 to 3 s each on 4 vCPUs (AMD EPYC), summing to 54 s.", "Its runs, timed or not, include those on the perfect crystal, and the semilocal search for the defect's structures."]}}